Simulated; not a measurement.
{"formula": "Y3Cu2Ga7", "space_group": "Cmmm", "property": "optical response and colour of a metal", "method": {"name": "r²SCAN", "program": "dft", "known_error": "In our tests on 21 metals, its reflectance near 633 nm missed the measured one by 4 percentage points in the median, but by 19 to 28 in copper, TiN and AuAl₂, and in an earlier test by 38 in VN."}, "notes": ["The spectrum is that of independent particles, without local fields or spin–orbit coupling. The free electrons' damping isn't calculated, but taken as 0.1 eV. The transitions between bands are smeared by 0.1 eV, and their lifetimes, which would smooth peaks and dips, are left out.", "A reflectance is a flat surface's at normal incidence, and the colour is that of its mirror reflection in daylight. They and ε are means over polarisations. The film is free-standing and has that mean ε, and the sunlight is AM1.5G. The sphere is far smaller than the wavelength, and a value for a range is a mean over photon energy.", "The lowest plasmon is taken as the first energy at which ε₁ rises through zero with an ε₂ under 2, or under 5 if that zero is sharp. The strongest peak of energy loss can lie far higher. Over 8 eV ε₁ often grazes zero, so the plasmon can be many eV wide, and another zero could have counted. Its energy hasn't been tested against measurement."], "caution": "The crystal's structure or ground state is in some doubt; see the notes after the results.", "structure": {"cell": {"a": 4.132, "b": 26.047, "c": 4.139}, "sites": [["Y", "2a", 0, 0, 0], ["Y", "4j", 0, 0.3161, 0.5], ["Cu", "4i", 0, 0.1332, 0], ["Ga", "2c", 0.5, 0, 0.5], ["Ga", "4i", 0, 0.2242, 0], ["Ga", "4i", 0, 0.4151, 0], ["Ga", "4j", 0, 0.0849, 0.5]], "relaxed_in": "r²SCAN", "starting_structure": "a calculated one from the Alexandria database"}, "values": {"unscreened_plasma_energy_of_free_electrons_eV": 4.63, "least_unscreened_plasma_energy_over_polarisations_eV": 2.65, "polarisation_of_plasmon_and_onset": "along a", "lowest_plasmon_eV": 14.17, "interband_onset_eV": null, "reflectance_percent": {"450 nm": 53, "550 nm": 55, "633 nm": 58, "650 nm": 59}, "permittivity_at_633_nm": {"ε1": -4.3, "ε2": 19}, "interband_ε2": {"0.5 eV": 49, "0.75 eV": 45, "1 eV": 40, "1.25 eV": 37, "1.5 eV": 30, "2 eV": 19, "3 eV": 14, "5 eV": 8.3}, "plasmonic_quality_−ε1/ε2_at_633_nm": 0.22, "colour_CIELAB": {"L*": 79, "a*": 3, "b*": 2, "C*": 3}, "sunlight_absorbed_by_an_opaque_piece_percent": 38, "daylight_through_a_10_nm_film_percent": 25, "width_of_hyperbolic_range_eV": 0.0, "absorption_of_a_small_sphere_in_water_um2_per_um3": {"400 to 700 nm": 16, "700 to 1350 nm": 4.6}, "mean_interband_ε2_from_800_to_2500_nm": 40}, "ground_state": {"method": "r²SCAN", "program": "dft", "energy_above_hull_meV_per_atom": 47, "magnetic_order": "none"}, "notes_on_the_results": {"notes": ["The free electrons' plasma energy is 4.63 eV (5.5 along a, 2.7 along b and 5.1 along c). The plasmon is given for light polarised along a, where the crystal conducts best. With the transitions between bands, the lowest plasmon lies at 14.17 eV, where that polarisation's ε₁ rises through zero and ε₂, with the free electrons' part, is 0.23.", "For light polarised along a, the ε₂ of the transitions between bands is already over 1 at 0.3 eV, the lowest energy that is looked at, so no onset is given. A clear window, in which it stays under 1 just above the plasmon, is looked for only where the plasmon lies under 5 eV.", "At 633 nm, depending on the polarisation, it reflects 56% along a, 62% along b and 57% along c, a contrast of 7 points by the unrounded values.", "The absorption of a small sphere of it in water has no strong, clear peak between 0.5 and 5 eV, but rises to 64 μm² per μm³ by 5 eV. The sphere's plasmon needs ε₁ near −3.5 and a small ε₂.", "From 0.33 eV to 1.05 eV, ε₁ is negative for one polarisation and positive for another, and that is the widest of several such stretches. But to count as hyperbolic it has to be larger in size than ε₂ in both, and no such range is 0.05 eV wide. Within that stretch it comes nearest at 0.56 eV, where ε is −72 + 53i along a, 31 + 70i along b and −57 + 62i along c.", "The remaining notes are on the crystal's structure and ground state.", "Learned potentials relaxed some other structures of this formula and put them higher, and DFT didn't calculate them, so one may still be lower."]}, "run_times": {"this_property": ["r²SCAN single point with independent-particle optics (12 atoms, 432 k-points, 164 bands, k·p interpolation between the k-points): 57 s on 16 vCPUs (AMD EPYC)."]}}